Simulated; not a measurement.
{"formula": "Ca2Ti6O11N2", "space_group": "Cm", "property": "spin–orbit splittings at the band edges", "method": {"name": "r²SCAN with spin–orbit coupling", "program": "dft", "known_error": "In our tests on 11 semiconductors with no atom heavier than tellurium, r²SCAN's split-off energies were typically 5% under the measured ones (in Carrier and Wei, arXiv:cond-mat/0403409), while its gaps are usually too narrow, and its spin splittings have had only one test against measurement (Sakano et al., arXiv:1205.3005)."}, "notes": ["The bands, and so the gap, were made self-consistent with spin–orbit coupling, with no atom moved.", "Coordinates of k are in the reciprocal axes of the conventional cell.", "The remaining notes are on the crystal's structure and ground state.", "The gap in r²SCAN is typically 20 to 30% too narrow, by our tests."], "caution": "The crystal's structure or ground state is in some doubt; see the notes after the results.", "structure": {"cell": {"a": 14.83, "b": 3.759, "c": 9.346, "beta": 100.67}, "sites": [["Ca", "2a", 0, 0, 0], ["Ca", "2a", 0.0775, 0, 0.5565], ["Ti", "2a", 0.3097, 0, 1.0652], ["Ti", "2a", 0.364, 0, 0.396], ["Ti", "2a", 0.4071, 0, 0.7229], ["Ti", "2a", 0.6562, 0, 0.8992], ["Ti", "2a", 0.6907, 0, 0.2516], ["Ti", "2a", 0.7559, 0, 0.5687], ["O", "2a", 0.175, 0, 0.9337], ["O", "2a", 0.2331, 0, 0.2425], ["O", "2a", 0.3808, 0, 0.9273], ["O", "2a", 0.4073, 0, 0.2195], ["O", "2a", 0.469, 0, 0.5373], ["O", "2a", 0.5343, 0, 0.8268], ["O", "2a", 0.5942, 0, 0.1004], ["O", "2a", 0.6852, 0, 0.7164], ["O", "2a", 0.7761, 0, 1.0601], ["O", "2a", 0.8305, 0, 0.3934], ["O", "2a", 0.9002, 0, 0.73], ["N", "2a", 0.2953, 0, 0.5755], ["N", "2a", 0.6491, 0, 0.4253]], "relaxed_in": "r²SCAN", "starting_structure": "a calculated one from the Materials Project"}, "values": {"r²SCAN_gap_without_the_coupling_eV": 2.62, "r²SCAN_gap_with_the_coupling_eV": 2.61, "valence_top_at": "near k = (0, 0.33, 0)", "conduction_bottom_at": "zone-boundary point k = (1, 0, −0.5)", "valence_spin_splitting_meV": 8, "conduction_spin_splitting_meV": 0, "conduction_spin_splitting_coefficient_α_eV_Å": "under 0.05"}, "ground_state": {"method": "r²SCAN", "program": "dft", "energy_above_hull_meV_per_atom": 78, "magnetic_order": "none"}, "notes_on_the_results": {"notes": ["Without the coupling, neither edge is a threefold level that lies clear of the other bands, so no split-off energy is given.", "Spins at the valence edge: the band's two branches lie 7.5 meV apart. The edge is a valley away from the k-points at which time reversal makes them meet, so it has no linear coefficient.", "Spins at the conduction edge: the band's two branches lie within 1 meV of each other. Near the zone-boundary point k = (1, 0, −0.5) they have no splitting that is linear in k, or one with a coefficient under 0.05 eV Å. The fit gives about 0.008, which is too small to be resolved here.", "The remaining notes are on the crystal's structure and ground state.", "The crystal's relaxation moved far from the starting structure.", "Another structure of this formula, one from the Materials Project in space group Cm too but with its atoms arranged differently, lies 9 meV per atom below the crystal."]}, "run_times": {"this_property": ["r²SCAN+SOC single point with band energies (21 atoms, 36 k-points, with a search for the band edges over many further k-points): 86 s on 16 vCPUs (Intel Xeon)."]}}